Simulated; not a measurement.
{"subject": "a clean grain boundary", "material": "Os (hcp)", "boundary": "(20-21)[1-210] symmetric tilt boundary", "method": "Plane-wave PAW DFT in our DFT code, at 0 K, without vibrations or spin–orbit coupling. The cell is a periodic bicrystal of 44 atoms, with two equivalent boundaries about 13 Å apart. r²SCAN relaxed its atoms (to 0.01 eV/Å, from a shaken start in place of the program's test for saddles) and its third vector, with the other two held at r²SCAN's bulk lattice. The boundary's energy is the bicrystal's excess over the perfect crystal, on the same k-points in the plane. The work of separation is the energy to part one boundary into two faces in the same repeat, so it has no plastic work and no larger reconstruction. The faces are as the cut leaves them, and may keep part of the boundary. r²SCAN relaxed the faces on a coarser mesh, and their energy is on the bicrystal's. The values in PBEsol and RPBE are single points on r²SCAN's structures, scaled evenly to each method's own bulk volume. The bicrystal's mesh has 144 k-points, a Gaussian smearing of 0.15 eV is extrapolated to none, and the smooth cutoff's middle is 540 eV in r²SCAN, 450 eV in PBEsol and 450 eV in RPBE. The search for lower electronic states was on for these energies.", "search": "Potentials only proposed the structures. 1,682 trials, many with annealing, varied the grains' slide and the boundary's number of atoms, in repeats of up to 3 coincidence cells. Most ran on the learned potential NEP89, and the learned potential PET-MAD ranked the best. The first two searches, which were independent, ended on the same energy. No other form came close on the potential, and r²SCAN relaxed this one. The cut is the weakest that the potential found among 28 flat and wavy ones.", "lab_check": "This sort missed its lab check, of clean boundaries in metals. The median of three of our higher-energy boundaries stood for a polycrystal. The energies were measured hot, and ours are at 0 K. Works of separation are unchecked.", "our_tests": "These are of samples from all our crystals. Of 62 boundaries searched again, about three times as long and from other seeds, 4 fell by 3 to 5% in energy and no other by over 1%. In 30, grains 1.7 times as thick changed the energy by 1.3% on average (at most 6.5%), and the excess volume by 0.03 Å (10% of its mean). Relaxing 13 again, with no symmetry and the program's own tolerances and test for saddles, left 12 within 0.5%, while one grain of the other transformed. On six, VASP's r²SCAN was within 3% of our DFT code's in the work of separation, and in the energy within 4%, or 0.003 J/m² for a twin of 0.02.", "geometry": {"relation": "The upper grain is the lower one turned by 180° about the boundary's normal.", "disorientation_deg": 31, "lower_grain's_directions": {"x": "[1-210]", "y": "[10-1-4]"}, "r²SCAN_lattice_constants_A": [2.738, 2.738, 4.318], "in_series": ["symmetric tilt about [1-210], at 149° (the tilt angle, which is 0° on (0001))", "twins by 180° about the boundary's normal"]}, "boundary_energy_J_m2": {"r²SCAN": 1.27, "PBEsol": 1.322, "RPBE": 1.173}, "work_of_separation_J_m2": {"r²SCAN": 6.41, "PBEsol": 6.71, "RPBE": 5.51}, "agreement": "The methods agree on the sign of the boundary's energy, and span 12% of r²SCAN's value. The methods agree on the sign of the work of separation, and span 19% of r²SCAN's value.", "r²SCAN_plain_faces": {"about": "r²SCAN relaxed the perfect crystal's slab, 14 Å thick or more and in its smallest repeat, at the flat cut on this plane that the potential found weakest. Where the grains' planes differ, it's the mean of their two slabs. The work to those faces is the work of that cleaving less the boundary's energy.", "work_of_cleaving_the_perfect_crystal_J_m2": 7.7, "work_of_separation_to_those_faces_J_m2": 6.43}, "r²SCAN_form": {"about": "A bond joins atoms within 3.28 Å. An atom is disturbed if its nearest shells, of twelve or more atoms, lie, as a root mean square, over a tenth of the shortest bond from their places in either grain. A hole's radius is the distance from its middle to the nearest nucleus. Counts are for one boundary.", "excess_volume_A3_per_A2": 0.13, "repeat_in_coincidence_cells": 1, "repeat's_area_A2": 24.5, "the_boundary's_plane_is": "a mirror", "disturbed_atoms_per_nm2": 24.5, "net_bonds_missing_per_nm2": 12.2, "bonds_cut_in_separation_per_nm2": 40.8, "shortest_distances_A": {"bicrystal": {"Os–Os": 2.41}, "bulk": {"Os–Os": 2.68}}, "roomiest_hole's_radius_A": {"bicrystal": 2.06, "bulk": 1.91}}, "r²SCAN_sites": {"about": "The 4 most disturbed of the boundary's unlike sites, and then the bulk's.", "columns": ["element", "height_over_the_boundary_A", "in_each_repeat", "bonds", "shortest_bond_A", "mean_bond_A", "voronoi_volume_A3", "bader_charge_e"], "rows": [["Os", 0.0, 1, 12, 2.68, 2.77, 15.3, -0.01], ["Os", 0.0, 1, 12, 2.68, 2.7, 13.9, -0.02], ["Os", 1.2, 2, 10, 2.41, 2.66, 14.5, 0.0], ["Os", 1.36, 2, 11, 2.66, 2.69, 14.5, 0.02], ["Os", "bulk", null, 12, 2.68, 2.71, 14.0, 0.0]]}, "r²SCAN_structure": {"about": "The relaxed bicrystal, in Cartesian Å. One boundary lies at z = 12.70, and the other at about 0.", "cell": [[2.738, 0.0, 0.0], [-1.369, 8.955, 0.0], [0.0, 0.0, 25.407]], "atoms": ["Os 0.68 3.84 0.00", "Os -0.68 6.14 0.00", "Os -0.68 8.64 1.20", "Os 2.05 1.96 1.36", "Os 2.05 4.48 2.23", "Os 0.68 6.76 2.40", "Os 2.05 0.30 3.44", "Os 0.68 2.61 3.57", "Os 0.68 5.10 4.54", "Os -0.68 7.38 4.72", "Os 0.68 0.94 5.69", "Os 2.05 3.23 5.89", "Os -0.68 5.72 6.82", "Os 0.68 8.01 7.01", "Os 2.05 1.58 7.98", "Os 0.68 3.85 8.16", "Os 0.68 6.34 9.13", "Os -0.68 8.65 9.27", "Os 0.68 2.20 10.30", "Os -0.68 4.48 10.47", "Os -0.68 6.99 11.35", "Os 2.05 0.31 11.50", "Os 0.68 5.12 12.70", "Os 2.05 2.81 12.70", "Os 2.05 0.31 13.91", "Os -0.68 6.99 14.06", "Os -0.68 4.48 14.93", "Os 0.68 2.20 15.10", "Os -0.68 8.65 16.14", "Os 0.68 6.34 16.28", "Os 0.68 3.85 17.24", "Os 2.05 1.58 17.43", "Os 0.68 8.01 18.40", "Os -0.68 5.72 18.59", "Os 2.05 3.23 19.52", "Os 0.68 0.94 19.71", "Os -0.68 7.38 20.68", "Os 0.68 5.10 20.87", "Os 0.68 2.61 21.83", "Os 2.05 0.30 21.97", "Os 0.68 6.76 23.01", "Os 2.05 4.48 23.18", "Os 2.05 1.96 24.05", "Os -0.68 8.64 24.20"]}, "run_times": ["search for the boundary's low forms, on the learned potential NEP89 (in LAMMPS) and the learned potential PET-MAD, 2 runs: 319 to 426 s each on 16 vCPUs (AMD EPYC).", "r²SCAN relaxation of the bulk, in our DFT code (2 atoms): 34 s on 16 vCPUs (AMD EPYC).", "r²SCAN relaxation of one form of the boundary, with single points of it and of the perfect crystal, in our DFT code (44 atoms): 294 s on 16 vCPUs (Intel Xeon 6975P-C).", "r²SCAN single points of the bicrystal and the perfect crystal, in our DFT code (44 atoms): 1,652 s on 16 vCPUs (Intel Xeon).", "search for the weakest cut, on the learned potential PET-MAD (44 atoms): 39 s on 16 vCPUs (AMD EPYC).", "r²SCAN relaxation and single point of the cleaved cell, in our DFT code, 2 runs (26 to 44 atoms): 770 to 2,642 s each on 16 vCPUs (Intel Xeon).", "PBEsol relaxation of the bulk, in our DFT code (2 atoms): 21 s on 16 vCPUs (AMD EPYC).", "PBEsol single points of the bicrystal and the perfect crystal, in our DFT code (22 atoms): 471 s on 16 vCPUs (AMD EPYC).", "PBEsol single point of the cleaved cell, in our DFT code (44 atoms): 403 s on 16 vCPUs (Intel Xeon).", "RPBE relaxation of the bulk, in our DFT code (2 atoms): 18 s on 16 vCPUs (AMD EPYC).", "RPBE single points of the bicrystal and the perfect crystal, in our DFT code (22 atoms): 628 s on 16 vCPUs (AMD EPYC).", "RPBE single point of the cleaved cell, in our DFT code (44 atoms): 679 s on 16 vCPUs (Intel Xeon).", "search for the perfect crystal's weakest flat cut, on the learned potential PET-MAD (26 atoms): 30 s on 8 vCPUs (AMD EPYC)."]}